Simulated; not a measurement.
{"formula": "GaN", "space_group": "P6_3mc", "property": "the optical frequencies, with the atoms that move in each", "method": {"name": "lattice dynamics at Γ, starting from the crystal as relaxed in r²SCAN-L", "program": "VASP 6.6.1", "run_in": "r²SCAN-L", "as_run": ["VASP calculated the vibrations at Γ from displacements in r²SCAN-L, for the relaxed crystal."], "in_general": "The harmonic frequencies at the zone centre of the primitive cell are calculated in the ground state's own method and magnetic order, for a metal or an insulator. They leave out the longitudinal shift, anharmonicity and the rest of the zone, so they can't show that a crystal is stable. Against 15 or more crystals' measurements, r²SCAN's and HSE06's highest frequency was typically 2 or 3% off, more if soft. Our DFT code gives the force constants, or VASP the forces on displaced atoms, from which our own scripts take them. The scripts impose the crystal's symmetry and the acoustic sum rule, and find the modes."}, "notes": ["VASP calculated the vibrations at Γ from displacements in r²SCAN-L, for the relaxed crystal."], "values": {"lowest_optical_vibration_at_Γ_in_cm⁻¹": 138, "highest_vibration_at_Γ_without_the_longitudinal_shift_in_cm⁻¹": 672}, "structure": {"cell": {"a": 3.199, "c": 5.214}, "sites": [["Ga", "2b", "1/3", "2/3", 0], ["N", "2b", "1/3", "2/3", 0.3765]], "relaxed_in": "r²SCAN-L", "starting_structure": "a calculated one from the Materials Project"}, "notes_on_the_results": {"notes": ["Optical vibrations at Γ in cm⁻¹, each with the element that has the largest share of its kinetic energy: 138 (×2, 88% Ga), 328 (100% Ga), 517 (83% N), 539 (×2, 83% N), 547 (×2, 88% N), 672 (100% N). In a polar crystal these are the transverse frequencies.", "Each element's frequency in cm⁻¹, if one of its atoms moved in every primitive cell, all in step, with the other atoms held, as a root mean square over sites and directions: Ga 243 and N 531. That leaves out the forces between an atom and its own copies, the nearest 3.2 Å away, so an atom that moved alone could be far faster. The root mean square of all the frequencies at Γ, with the three acoustic ones as zero, is 413 cm⁻¹."]}, "run_times": {"this_calculation": ["VASP, r²SCAN-L forces in one displaced cell for Γ phonons, 4 runs (4 atoms, 405 k-points): 26 to 51 s each on 16 vCPUs, summing to 2.5 min."]}}